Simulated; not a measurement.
{"formula": "Bi2ZnO4", "space_group": "C2/m", "property": "orbital make-up of the electronic states", "method": {"name": "r²SCAN, with Löwdin's projections of the states", "program": "our DFT code", "known_error": "In our tests on 61 crystals, our DFT code and VASP agreed within 0.05 eV on a centre and 1 point on a share nine times in ten, but another choice of orbitals often changes a share by 10 to 60% of itself, and typically moves a centre by 0.1 eV, or by 0.3 for an early metal's d and 0.7 for a metal's p."}, "notes": ["Our DFT code projects the states on free atoms' orbitals, made orthogonal by Löwdin's method, and our own script averages over energy, so counts and shares are approximate.", "A shell's centre is the mean energy of the middle 80% of its filled states, over all its element's atoms, and its marks are the means around their 10% and 90% points. Its count includes its share of the bonds, so a formally empty shell has one too.", "What a shell has below the lowest energy that is counted, as in the 2s bands of N, O and F, is left out, so its count can be short.", "In our tests against measurement (in arXiv:1505.05245 and arXiv:2007.11150), r²SCAN put the d states of Zn and Cd 1.6 to 3.2 eV too high.", "Energies are from the valence-band top, and states are counted down to −12 eV, or −17 for Bi 6s and Zn 3d. A shell may have gaps between its marks, so its centre is a mean and needn't be a level. Weight in a distant band can pull a mark far out, and the centre too.", "The shares of the highest filled and the lowest empty state are means over any states that are degenerate with them. Those within 0.3 eV can differ, since a flatter band nearby can outweigh that state.", "The rest of the states lies in shells that aren't named, such as most elements' outer s, or in no orbital, as between the atoms. Most metals' empty p shells aren't projected on, so their neighbours' counts and shares take in part of that weight.", "These states are calculated without spin–orbit coupling, which would split Bi 6p.", "The remaining notes are on the crystal's structure and ground state.", "The gap of an oxide of Zn, Cd, In or tetravalent Sn in r²SCAN is often half the real one."], "caution": "The crystal's structure or ground state is in some doubt; see the notes after the results.", "structure": {"cell": {"a": 10.321, "b": 3.416, "c": 6.657, "beta": 116.09}, "sites": [["Bi", "4i", 0.2024, 0, 0.7278], ["Zn", "2a", 0, 0, 0], ["O", "4i", 0.1691, 0, 0.2997], ["O", "4i", 0.376, 0, 0.0575]], "relaxed_in": "r²SCAN", "starting_structure": "a calculated one from the Alexandria database"}, "values": {"filled_shells": {"Bi 6s": {"electrons_per_atom": 1.7, "centre_eV": -8.62, "lower_mark_eV": -10.0, "upper_mark_eV": -1.3}, "Bi 6p": {"electrons_per_atom": 1.5, "centre_eV": -3.6, "lower_mark_eV": -5.7, "upper_mark_eV": -1.3}, "Zn 3d": {"electrons_per_atom": 9.9, "centre_eV": -4.92, "lower_mark_eV": -5.7, "upper_mark_eV": -3.1}, "O 2p": {"electrons_per_atom": 5.1, "centre_eV": -2.75, "lower_mark_eV": -5.9, "upper_mark_eV": -0.8}}, "shares_within_0.3_eV_of_the_valence_band_top_percent": {"O 2p": 74, "Bi 6s": 10, "Zn 3d": 9, "Bi 6p": 5, "the rest": 2}, "shares_within_0.3_eV_of_the_conduction_band_bottom_percent": {"Bi 6p": 57, "O 2p": 18, "Bi 6s": 11, "the rest": 14}, "shares_of_the_highest_filled_state_percent": {"O 2p": 75, "Bi 6s": 11, "Zn 3d": 9, "Bi 6p": 4, "the rest": 2}, "shares_of_the_lowest_empty_state_percent": {"Bi 6p": 56, "O 2p": 18, "Bi 6s": 13, "Zn 3d": 1, "the rest": 12}}, "ground_state": {"method": "r²SCAN", "program": "our DFT code", "energy_above_hull_meV_per_atom": 61, "magnetic_order": "none"}, "notes_on_the_results": {"notes": ["The remaining notes are on the crystal's structure and ground state.", "The crystal's relaxation moved far from the starting structure.", "The crystal's relaxation began in space group C2/c with 14 atoms in the primitive cell, and ended within 0.03 Å of the higher symmetry of space group C2/m.", "Another structure of this formula, one built by analogy with a form of ZnSb₂O₄, in space group P4_2/mbc, lies 12 meV per atom below the crystal."]}, "run_times": {"this_property": ["Our DFT code, r²SCAN single point with density of states (7 atoms, 8×8×8 k-mesh, 18×18×18 k-mesh for the density of states): 23 s on 16 vCPUs (AMD EPYC)."]}}